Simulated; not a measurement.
{"formula": "Mg5Rh4Au", "space_group": "P4/mmm", "property": "surface energy and work function", "of": {"face": "(0 0 1)", "terminations": ["Mg, with Rh at 1.43 Å beneath it as cut", "Au, with Mg at 1.71 Å beneath it as cut"]}, "method": {"name": "r²SCAN on a slab", "program": "dft", "known_error": "In our r²SCAN tests, work functions were 0.2 eV too low on average and up to 0.7 (37 faces of 16 crystals), and five elements' mean surface energies within 21% of measurement; compounds' are untested."}, "notes": ["The surface stress is rough: in our test on one face of a metal, it went from 0.8 to 1.9 N/m with the mesh and the thickness.", "The cut breaks 40.5 Mg–Au (2.80 Å) and 10.1 Rh–Au (3.14 Å) bonds per nm², for the two new faces together.", "The slab's two sides differ, so its energy and stress are their means, and any pair of numbers is in the order of the terminations.", "The slab is bare and stoichiometric. A learned potential (PET-OMat) chose its cut and starting positions, from which r²SCAN relaxed it, with its middle held. A reconstruction may have been missed, and no other thickness was tried.", "The values leave out spin–orbit coupling."], "values": {"mean_surface_energy_J_per_m2": 1.24, "work_function_eV": [3.16, 4.77], "mean_tensile_surface_stress_averaged_over_directions_N_per_m": 1.9, "outer_atoms_move_out_from_slab_middle_A": [{"Mg": 0.0}, {"Au": -0.07}]}, "structure": {"cell": {"a": 3.143, "c": 15.406}, "sites": [["Mg", "1a", 0, 0, 0], ["Mg", "2g", 0, 0, 0.1961], ["Mg", "2g", 0, 0, 0.3891], ["Rh", "2h", 0.5, 0.5, 0.0984], ["Rh", "2h", 0.5, 0.5, 0.2963], ["Au", "1d", 0.5, 0.5, 0.5]], "relaxed_in": "r²SCAN", "starting_structure": "a calculated one from the Alexandria database", "slab": {"atoms": 10, "thickness_A": 15.4, "surface_cell": {"a": 3.14, "b": 3.14, "gamma": 90.0}}}, "ground_state": {"method": "r²SCAN", "program": "dft", "energy_above_hull_meV_per_atom": 15, "magnetic_order": "none"}, "notes_on_the_results": {"notes": ["Another cut of this face gives 1.3 J/m²."]}, "run_times": {"this_property": ["The learned potential PET-OMat, first guess at the structure, which DFT may not use (10 atoms): 7 s on 4 vCPUs (AMD EPYC).", "The learned potential PET-OMat, screening and relaxations of candidate slabs, 3 runs (at most 112 atoms): from 31 s (1 face) to 3.9 min (15 faces) on 16 vCPUs, summing to 5.8 min.", "r²SCAN relaxation in a fixed cell, 5 runs (cell with vacuum): from 9 s (10 atoms, 144 k-points, 4 steps) to 4.7 min (80 atoms, 18 k-points, 5 steps) on 16 vCPUs (Intel Xeon), summing to 9.2 min.", "r²SCAN single point (10 atoms, 324 k-points, cell with vacuum): 65 s on 4 vCPUs (Intel Xeon).", "r²SCAN single point, 9 runs: from 22 s (10 atoms, 1,620 k-points) to 3.5 min (80 atoms, 36 k-points, cell with vacuum) on 16 vCPUs, summing to 11 min.", "Together these used 6.9 vCPU-hours.", "These runs were for 5 cuts of its faces together."]}}